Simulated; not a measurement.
{"material": "amorphous Ga₀.₉Zr₀.₁O₁.₅₅ on GaN", "family": "amorphous insulators on GaN and silicon carbide", "design": {"channel": "GaN", "host": "Ga", "guest": "Zr", "share": 0.1, "nitrogen": 0}, "what": "one cell of amorphous Ga₀.₉Zr₀.₁O₁.₅₅", "formula": "Ga42Zr5O73", "method": "Quenched from the melt with the learned potential PET-MAD, which also gave the vibrations, and relaxed with its cell in r²SCAN (our DFT code). The gap with vibrations is from one snapshot, so its difference from the gap at rest is noisy. A gap is at Γ. It passes over one filled level for every 20 anions, and up to as many empty ones that are spread over fewer than ten atoms. The optical permittivity is from r²SCAN in VASP.", "check_against_measurements": {"summary": "Barriers for holes were compared with 18 photoemission values from three groups, mostly of simple oxides on GaN. A change of insulator within one group's values was 0.63 eV off, against 1.03 eV for predicting no change, but among the metal oxides alone it was hardly better than predicting no change. Barriers for electrons failed the same check (1.6 eV off, no better than no change), and oxynitrides, the interface's own dipole and the other properties are unchecked.", "properties": {"barrier for holes": {"bar": "missed, with an error in a change of 0.63 eV, where 0.5 was allowed and predicting no change gives 1.03", "least_change_taken_as_resolved": "0.65 eV"}}, "failed": {"barrier for electrons": "an error in a change of 1.63 eV, against a bar of 0.50 and 1.60 for predicting no change"}}, "known_limit": "Against 12 measured cases on GaN and SiC, ten of this method's conduction edges were within about 0.8 eV, as often high as low. MgO's was about 3 eV too low, and that of an oxide of Al and Ti 1.5 eV too high. So a change in the barrier for electrons between insulators was no better than predicting none.", "caveats": ["By our own rule, a cell is partly crystallised if its cations' strongest Bragg peak is over half a perfect crystal's. Glassy ones have 0.15 to 0.4 of it, and some lie between.", "The hybrid's gaps of these glasses can miss those of real films by about 2 eV either way. Silica's is 9.9 eV against a measured 8.9 (Afanas'ev and Stesmans, 2000), and MgO's barriers on GaN are 2.3 eV for holes and 0.1 for electrons, against a measured 1.2 and 2.8 (Supardan and colleagues, 2019)."], "quench_ps": 14.7, "partly_crystallised": false, "density_g_cm3": 5.227, "optical_permittivity_zz": 3.64, "gap_ev": {"r2scan": 2.927, "hse06": 4.071, "dielectric_dependent_pbe0": 5.059, "dielectric_dependent_pbe0_with_vibrations": 4.588}, "cations": {"Ga": {"anions_around": 4.548, "median_bond_angstrom": 1.884}, "Zr": {"anions_around": 6.8, "median_bond_angstrom": 2.139}}, "largest_force_left_ev_angstrom": 0.04, "structure_from_learned_potential": {"lattice_angstrom": [[11.346, 0.0, 0.0], [0.0, 11.346, 0.0], [0.0, 0.0, 11.346]], "sites_fractional": [["O", 0.7803, 0.3445, 0.394], ["O", 0.6631, 0.0395, 0.0807], ["O", 0.9544, 0.6481, 0.7435], ["O", 0.5454, 0.3316, 0.3323], ["O", 0.0232, 0.8368, 0.5741], ["O", 0.938, 0.5137, 0.3603], ["O", 0.8013, 0.4727, 0.147], ["Ga", 0.5178, 0.0483, 0.1568], ["O", 0.5449, 0.7959, 0.3277], ["O", 0.1041, 0.1036, 0.6722], ["O", 0.1174, 0.5086, 0.5561], ["O", 0.9434, 0.9115, 0.799], ["O", 0.4867, 0.0326, 0.3164], ["O", 0.4411, 0.1794, 0.0966], ["Ga", 0.3578, 0.9174, 0.9627], ["O", 0.6192, 0.8554, 0.8683], ["Ga", 0.7158, 0.6111, 0.1766], ["Ga", 0.0364, 0.8075, 0.7351], ["Zr", 0.7685, 0.5064, 0.4864], ["Zr", 0.1714, 0.7519, 0.0741], ["O", 0.3111, 0.7265, 0.201], ["Ga", 0.6152, 0.7039, 0.9359], ["Ga", 0.2375, 0.4091, 0.9254], ["Ga", 0.6401, 0.2437, 0.4367], ["Ga", 0.4144, 0.1861, 0.8887], ["Zr", 0.5491, 0.5595, 0.6687], ["Ga", 0.5378, 0.4142, 0.8952], ["O", 0.898, 0.4373, 0.5923], ["O", 0.8686, 0.2659, 0.0202], ["Ga", 0.1318, 0.449, 0.1874], ["Ga", 0.5234, 0.9396, 0.7487], ["Ga", 0.9902, 0.968, 0.2648], ["O", 0.1666, 0.7161, 0.7505], ["O", 0.9058, 0.8472, 0.3467], ["Zr", 0.9721, 0.6853, 0.2912], ["Zr", 0.701, 0.2221, 0.7752], ["Ga", 0.3977, 0.8101, 0.5584], ["O", 0.7261, 0.8856, 0.5273], ["O", 0.029, 0.3424, 0.2605], ["O", 0.7238, 0.2576, 0.5933], ["Ga", 0.7967, 0.1352, 0.116], ["O", 0.258, 0.1536, 0.9325], ["Ga", 0.0693, 0.4105, 0.4198], ["O", 0.7862, 0.0871, 0.8589], ["O", 0.1298, 0.3387, 0.8224], ["Ga", 0.395, 0.0685, 0.4621], ["O", 0.9179, 0.0908, 0.2028], ["O", 0.3862, 0.3574, 0.9205], ["O", 0.4982, 0.1969, 0.5185], ["Ga", 0.3998, 0.406, 0.365], ["Ga", 0.4244, 0.2948, 0.6215], ["O", 0.208, 0.5675, 0.9269], ["Ga", 0.9439, 0.0692, 0.768], ["Ga", 0.1229, 0.1293, 0.5059], ["O", 0.8827, 0.0877, 0.6092], ["O", 0.4273, 0.5669, 0.3299], ["O", 0.5783, 0.4243, 0.0593], ["O", 0.0353, 0.1339, 0.8997], ["Ga", 0.5522, 0.6406, 0.4038], ["O", 0.6951, 0.2553, 0.165], ["O", 0.2706, 0.169, 0.4617], ["Ga", 0.7308, 0.0455, 0.5752], ["Ga", 0.2726, 0.5443, 0.5823], ["O", 0.8802, 0.6647, 0.5009], ["O", 0.5286, 0.702, 0.5537], ["O", 0.204, 0.4816, 0.3373], ["O", 0.9494, 0.4735, 0.8898], ["Ga", 0.5274, 0.3118, 0.1691], ["Ga", 0.4681, 0.7735, 0.1836], ["O", 0.5713, 0.2306, 0.8921], ["O", 0.345, 0.2073, 0.7299], ["O", 0.6244, 0.0604, 0.7012], ["O", 0.0915, 0.6051, 0.1657], ["O", 0.343, 0.7545, 0.9575], ["Ga", 0.8706, 0.3821, 0.2645], ["O", 0.0759, 0.0057, 0.4028], ["O", 0.0612, 0.8425, 0.1774], ["Ga", 0.2792, 0.2308, 0.1395], ["O", 0.5425, 0.5851, 0.8558], ["Ga", 0.8733, 0.8298, 0.5048], ["O", 0.4956, 0.9494, 0.539], ["O", 0.5905, 0.6916, 0.1007], ["Ga", 0.3171, 0.6965, 0.809], ["O", 0.4098, 0.8189, 0.7247], ["O", 0.8412, 0.9055, 0.0257], ["O", 0.6997, 0.6054, 0.3375], ["Ga", 0.9807, 0.5793, 0.6012], ["O", 0.0303, 0.7225, 0.9593], ["Ga", 0.1877, 0.1882, 0.7814], ["O", 0.7273, 0.5666, 0.6811], ["O", 0.5946, 0.4918, 0.5057], ["Ga", 0.7373, 0.3659, 0.0402], ["O", 0.718, 0.4018, 0.8728], ["Ga", 0.8812, 0.7574, 0.0086], ["O", 0.448, 0.9126, 0.1006], ["O", 0.3037, 0.6798, 0.4997], ["O", 0.7731, 0.6571, 0.9292], ["O", 0.8519, 0.6981, 0.1586], ["O", 0.8921, 0.2568, 0.7603], ["O", 0.3538, 0.4111, 0.5248], ["O", 0.5317, 0.3821, 0.7156], ["Ga", 0.8956, 0.2659, 0.5925], ["Ga", 0.1352, 0.0716, 0.0133], ["Ga", 0.722, 0.9635, 0.9418], ["Ga", 0.9757, 0.3029, 0.8957], ["O", 0.1798, 0.3536, 0.0684], ["Ga", 0.81, 0.5358, 0.82], ["O", 0.3591, 0.5685, 0.7159], ["O", 0.1265, 0.7289, 0.3732], ["Ga", 0.2705, 0.6425, 0.34], ["O", 0.3594, 0.3482, 0.2174], ["O", 0.1963, 0.9213, 0.9915], ["O", 0.179, 0.1109, 0.1614], ["Ga", 0.5981, 0.9378, 0.4072], ["Ga", 0.1409, 0.866, 0.4614], ["O", 0.0309, 0.268, 0.4959], ["O", 0.6904, 0.0841, 0.4204], ["Ga", 0.0614, 0.5935, 0.8628], ["O", 0.2872, 0.917, 0.4956], ["O", 0.4382, 0.0175, 0.8674]]}, "structure_after_r2scan": {"lattice_angstrom": [[11.279, -0.216, 0.157], [-0.216, 11.014, 0.2], [0.157, 0.2, 11.652]], "sites_fractional": [["O", 0.7639, 0.3534, 0.3883], ["O", 0.6626, 0.039, 0.0901], ["O", 0.9528, 0.6547, 0.7423], ["O", 0.5137, 0.3197, 0.3304], ["O", 0.0293, 0.8426, 0.5666], ["O", 0.9322, 0.5245, 0.3568], ["O", 0.8063, 0.4782, 0.1436], ["Ga", 0.5149, 0.0506, 0.1635], ["O", 0.5459, 0.7911, 0.3266], ["O", 0.1228, 0.1039, 0.6423], ["O", 0.1131, 0.5207, 0.5628], ["O", 0.9469, 0.9049, 0.8022], ["O", 0.4914, 0.0309, 0.3188], ["O", 0.4376, 0.1874, 0.1225], ["Ga", 0.3661, 0.9128, 0.9679], ["O", 0.6129, 0.8581, 0.8841], ["Ga", 0.7188, 0.6148, 0.1811], ["Ga", 0.0428, 0.8181, 0.7221], ["Zr", 0.7655, 0.5097, 0.4849], ["Zr", 0.1834, 0.7323, 0.0688], ["O", 0.3161, 0.7159, 0.1996], ["Ga", 0.6119, 0.6982, 0.9436], ["Ga", 0.2333, 0.4081, 0.9264], ["Ga", 0.6286, 0.2524, 0.4345], ["Ga", 0.4063, 0.1887, 0.8842], ["Zr", 0.5518, 0.5606, 0.6728], ["Ga", 0.5409, 0.4118, 0.9056], ["O", 0.9, 0.4368, 0.5775], ["O", 0.8718, 0.2579, 0.0167], ["Ga", 0.146, 0.4261, 0.1954], ["Ga", 0.526, 0.9375, 0.7599], ["Ga", 0.0253, 0.9896, 0.2468], ["O", 0.1688, 0.7248, 0.7567], ["O", 0.933, 0.8543, 0.342], ["Zr", 0.9864, 0.697, 0.2764], ["Zr", 0.6956, 0.2315, 0.7729], ["Ga", 0.4063, 0.8117, 0.5588], ["O", 0.7338, 0.8915, 0.5133], ["O", 0.0194, 0.3399, 0.2707], ["O", 0.7268, 0.2594, 0.5969], ["Ga", 0.802, 0.1319, 0.1269], ["O", 0.2693, 0.1509, 0.9706], ["Ga", 0.0535, 0.4246, 0.4267], ["O", 0.7751, 0.0887, 0.8583], ["O", 0.1331, 0.3436, 0.8156], ["Ga", 0.4011, 0.0708, 0.4572], ["O", 0.8971, 0.0791, 0.2308], ["O", 0.3834, 0.361, 0.9238], ["O", 0.4961, 0.1974, 0.5298], ["Ga", 0.3539, 0.3697, 0.3705], ["Ga", 0.4264, 0.299, 0.6281], ["O", 0.2101, 0.5722, 0.9236], ["Ga", 0.9209, 0.0636, 0.7763], ["Ga", 0.1377, 0.1438, 0.4864], ["O", 0.8799, 0.0833, 0.618], ["O", 0.4173, 0.5483, 0.3378], ["O", 0.5839, 0.4235, 0.0622], ["O", 0.0502, 0.1255, 0.8745], ["Ga", 0.5429, 0.624, 0.4056], ["O", 0.7022, 0.2577, 0.1717], ["O", 0.2878, 0.1917, 0.4277], ["Ga", 0.7256, 0.0511, 0.5716], ["Ga", 0.2718, 0.5439, 0.5863], ["O", 0.8725, 0.6697, 0.5086], ["O", 0.5334, 0.696, 0.5492], ["O", 0.1979, 0.4781, 0.356], ["O", 0.9503, 0.4764, 0.8859], ["Ga", 0.54, 0.3094, 0.1764], ["Ga", 0.4726, 0.7695, 0.1875], ["O", 0.5658, 0.228, 0.8968], ["O", 0.336, 0.2093, 0.7386], ["O", 0.6237, 0.0604, 0.7004], ["O", 0.1046, 0.5908, 0.1693], ["O", 0.3589, 0.7459, 0.9566], ["Ga", 0.8672, 0.3885, 0.2649], ["O", 0.1003, 0.0171, 0.3887], ["O", 0.076, 0.836, 0.1672], ["Ga", 0.2605, 0.2156, 0.1217], ["O", 0.5428, 0.5823, 0.8575], ["Ga", 0.8815, 0.838, 0.4912], ["O", 0.5057, 0.9498, 0.5313], ["O", 0.5931, 0.6899, 0.1046], ["Ga", 0.3199, 0.6916, 0.8123], ["O", 0.4213, 0.8119, 0.7219], ["O", 0.8524, 0.9227, 0.0184], ["O", 0.6933, 0.6001, 0.3367], ["Ga", 0.9755, 0.5881, 0.6028], ["O", 0.0313, 0.7155, 0.9677], ["Ga", 0.1722, 0.1948, 0.7564], ["O", 0.7289, 0.5647, 0.6861], ["O", 0.5908, 0.482, 0.5144], ["Ga", 0.7474, 0.3678, 0.04], ["O", 0.7209, 0.4031, 0.8782], ["Ga", 0.8863, 0.7675, 0.0073], ["O", 0.445, 0.9137, 0.105], ["O", 0.3084, 0.6852, 0.5006], ["O", 0.7738, 0.6643, 0.9312], ["O", 0.8531, 0.7119, 0.1591], ["O", 0.8949, 0.259, 0.7612], ["O", 0.3416, 0.4038, 0.5364], ["O", 0.538, 0.3748, 0.7212], ["Ga", 0.8995, 0.2622, 0.5967], ["Ga", 0.1316, 0.0502, 0.9939], ["Ga", 0.7158, 0.9666, 0.9563], ["Ga", 0.9782, 0.3069, 0.893], ["O", 0.1514, 0.3443, 0.0547], ["Ga", 0.8127, 0.548, 0.8216], ["O", 0.358, 0.5649, 0.7167], ["O", 0.1367, 0.7322, 0.3715], ["Ga", 0.2741, 0.6383, 0.3451], ["O", 0.2916, 0.341, 0.2204], ["O", 0.2021, 0.906, 0.9759], ["O", 0.1389, 0.088, 0.1469], ["Ga", 0.6059, 0.9362, 0.4029], ["Ga", 0.1511, 0.8718, 0.4538], ["O", 0.0325, 0.2707, 0.4959], ["O", 0.6881, 0.0967, 0.4224], ["Ga", 0.0639, 0.6039, 0.8584], ["O", 0.2931, 0.9296, 0.503], ["O", 0.4323, 0.0185, 0.8628]]}, "run_times": ["r²SCAN and HSE06 on the channel's crystal in our DFT code (4 atoms): 11 s on 16 vCPUs (Intel Xeon).", "melt, quench and vibrations of the glass with PET-MAD, 6 runs (120 atoms): 2,066 to 2,532 s each on 4 vCPUs (AMD EPYC).", "r²SCAN relaxation of the glass in our DFT code, 6 runs (120 atoms): 149 to 357 s each on 16 vCPUs (AMD EPYC, Intel Xeon).", "levels of the glass in our DFT code, once with HSE06 and twice with dielectric-dependent PBE0, 6 runs (120 atoms): 392 to 522 s each on 16 vCPUs (AMD EPYC).", "melt and quench of the insulator on the channel with PET-MAD, 10 runs (302 atoms): 672 to 1,712 s each on 16 vCPUs (AMD EPYC, Intel Xeon).", "r²SCAN relaxation of the stack in our DFT code, 10 runs (392 atoms): 501 to 962 s each on 16 vCPUs (Intel Xeon)."]}